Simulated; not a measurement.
{"formula": "La(CN2)F", "space_group": "P2_1/m", "property": "band gap under pressure", "method": {"name": "r²SCAN, from cells of slightly less and more volume with the shape and atoms relaxed, at 0 K", "program": "dft", "known_error": "In our tests of r²SCAN on nine mostly stiff crystals without moments, the gap's dE/d ln V was on average 1.0 eV from the measured one and its dE/dP 7 meV per GPa, though a soft crystal's error per GPa can be many times that."}, "notes": ["The remaining notes are on the crystal's structure and ground state.", "The gap in r²SCAN is typically 20 to 30% too narrow, by our tests."], "caution": "Some of these results are doubtful; see the notes after them.", "values": {"gap_slope_with_pressure_meV_per_GPa": 4.0, "gap_slope_with_log_volume_eV": -0.34, "least_direct_gap_slope_with_log_volume_eV": -1.0, "hydrostatic_bulk_modulus_GPa": 85.3}, "structure": {"cell": {"a": 5.4, "b": 3.984, "c": 6.476, "beta": 104.59}, "sites": [["La", "2e", 0.1846, 0.25, 0.2976], ["C", "2e", 0.3377, 0.25, 0.8173], ["N", "2e", 0.1526, 0.25, 0.8951], ["N", "2e", 0.5126, 0.25, 0.7278], ["F", "2e", 0.84, 0.25, 0.4739]], "relaxed_in": "r²SCAN", "starting_structure": "a calculated one from the Alexandria database"}, "ground_state": {"method": "r²SCAN", "program": "dft", "energy_above_hull_meV_per_atom": 0, "band_gap_eV": 3.38, "magnetic_order": "none"}, "notes_on_the_results": {"notes": ["With 2% less and more volume (steps of 0.02 in ln V), and the shape and atoms relaxed, the pressure changes by +1.77 and −1.64 GPa, which is a bulk modulus of 85.3 GPa. Each 1% of volume changes a by 0.44%, b by 0.15% and c by 0.26%, and the angles too.", "The r²SCAN gap changes by +5 meV when squeezed and by −8 meV when stretched, so dE/d ln V is −0.34 eV and dE/dP is 4.0 meV per GPa.", "The least direct gap changes by +17 meV when squeezed and by −23 meV when stretched, so its dE/d ln V is −1.00 eV and its dE/dP is 11.8 meV per GPa.", "A slope of under 1 eV in the volume is within the method's error, so even its sign is unsure."]}, "run_times": {"this_property": ["r²SCAN relaxation in a fixed cell, 7 runs (10 atoms, 280 k-points): from 9 s (3 steps) to 16 s (6 steps) on 16 vCPUs, summing to 90 s.", "r²SCAN single point with band energies, 3 runs (10 atoms, 72 k-points, bands at 71 k-points): 11 s each on 4 vCPUs (AMD EPYC), summing to 33 s.", "Together these used 26 vCPU-minutes."]}}